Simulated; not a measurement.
{"formula": "Ba2YbTaO6", "space_group": "Fm-3m", "property": "relaxed structure and ground state", "method": {"name": "PBE", "program": "dft", "in_general": "The crystal is relaxed with density functional theory in a plane-wave PAW code, using PBE, a GGA functional, with spin. DFT starts from a learned potential's guess (PET-MAD or PET-OMat) where that lies near the starting structure, and from the starting structure too where the guess goes far. A few collinear magnetic orders are tried wherever a moment survives, and the relaxation keeps the starting symmetry unless such an order lowers it. All this is at 0 K, for perfectly ordered crystals, without zero-point energy, spin–orbit coupling, a Hubbard U or long-range dispersion forces.", "caveats": ["The ground state's runs didn't search the filling of the open d or f shell, so a state of lower energy, perhaps with a gap, may have been missed."]}, "notes": ["Yb's 4f electrons are in the valence. Functionals often place such levels poorly, and we haven't tested PBE on them."], "caution": "Some of these results are doubtful; see the notes after them.", "values": {"volume_Å3_per_atom": 15.18, "density_g_per_cm3": 7.93, "formation_energy_eV_per_atom": -3.012, "band_gap_eV": 0.0, "magnetic_order": "ferromagnetic", "net_spin_moment_μB_per_formula_unit": 1.0, "largest_atomic_spin_moment_μB": 0.83}, "structure": {"cell": {"a": 8.469}, "sites": [["Ba", "8c", 0.25, 0.25, 0.25], ["Yb", "4a", 0, 0, 0], ["Ta", "4b", 0.5, 0.5, 0.5], ["O", "24e", 0.263, 0, 0]], "relaxed_in": "PBE", "starting_structure": "a measured one from the Crystallography Open Database", "before_relaxation": {"space_group": "Fm-3m", "cell": {"a": 8.39}, "sites": [["Ba", "8c", 0.25, 0.25, 0.25], ["Yb", "4a", 0, 0, 0], ["Ta", "4b", 0.5, 0.5, 0.5], ["O", "24e", 0.263, 0, 0]]}}, "measured": ["Measured at an unlisted temperature: a = 8.390 Å (Taira and Hinatsu, Journal of Solid State Chemistry 150, 31, 2000; COD 1522005). The relaxed volume is 2.9% larger. In the measured cell, the relaxed fractional coordinates put every atom within 0.01 Å of its measured place."], "notes_on_the_results": {"notes": ["Relaxed Ba₂YbTaO₆: space group Fm-3m, 10 atoms in the primitive cell, 15.18 Å³ per atom, 7.93 g/cm³", "Neighbours: Ba has 12 O at 3.00 Å [BaO₁₂ cuboctahedron]. Yb has 6 O at 2.23 Å [YbO₆ octahedron]. Ta has 6 O at 2.01 Å [TaO₆ octahedron]. O has 1 Ta at 2.01 Å, 1 Yb at 2.23 Å and 4 Ba at 3.00 Å. The shortest Ba–Yb distance is 3.67 Å and Ba–Ta 3.67 Å.", "Formation energy: −3.012 eV per atom, from bcc Ba (space group Im-3m), fcc Yb (space group Fm-3m), bcc Ta (space group Im-3m) and O₂ molecules.", "Magnetism: undecided, since the lowest states are too close to rank with confidence. One has opposed spins and no net moment, and the results here are for another, which is ferromagnetic, with a net moment of 1.00 μB per formula unit (μ₀M = 0.077 T). The moments within atomic spheres, whose radii are about 0.4 of each atom's shortest bond and so grow with it, are Yb 0.83, O 0.03 μB.", "This is the lowest state found from 11 collinear starts. On one structure close to the final one, rougher runs with fewer k-points give the states these energies in meV per Yb, by the share of Yb–Yb pairs that are opposed: 2/3 at 5.99 Å, −18.8; half at 5.99 Å, −14.0; parallel, 0. With each relaxed and with the full k-points, the best other state lies 3.2 meV per Yb higher.", "The starting symmetry leaves electrons in a partly filled degenerate level, so strains that split it were tried too, and led to this state.", "Parallel spins gain 25 meV per Yb on leaving the crystal's symmetry, under which the electrons share a degenerate level's orbitals equally. That comes from filling some of those orbitals rather than others, together with the distortion, and mostly from the filling if the atoms hardly move.", "Spin–orbit coupling, which is left out here, splits an f shell's levels by itself, so the real crystal may have no such gain and no such distortion.", "That distortion strains the crystal by up to 0.3%, which is averaged out in the structure above.", "Band gap (PBE): none, so it is a metal. The density of states at the Fermi level, averaged over about 0.1 eV, is 0.85 per eV per atom. Its spin polarisation is 100%, in favour of the minority spin. It is a half-metal: the majority spin has a gap of 3.29 eV, with the Fermi level 0.30 eV above the gap's lower edge."]}, "run_times": {"this_calculation": ["PBE single point, 17 runs: from 3 s (10 atoms, 5×5×5 k-mesh, light settings) to 6.0 min (20 atoms, 64 k-points, spin-polarised, light settings) on 4 vCPUs, summing to 14 min.", "PBE single point, 4 runs (20 atoms, spin-polarised): from 56 s (432 k-points) to 3.7 min (338 k-points) on 16 vCPUs, summing to 8.0 min.", "PBE relaxation (10 atoms, 7×7×7 k-mesh, spin-polarised, 5 steps): 67 s on 4 vCPUs (Intel Xeon).", "PBE relaxation, 4 runs (spin-polarised): from 30 s (10 atoms, 600 k-points, 2 steps) to 5.0 min (20 atoms, 196 k-points, 7 steps) on 16 vCPUs (AMD EPYC), summing to 7.2 min.", "PBE single point with band energies (10 atoms, 600 k-points, bands at 145 k-points, spin-polarised): 21 s on 16 vCPUs (AMD EPYC).", "PBE single point with band energies (10 atoms, 600 k-points, bands at 3 k-points, spin-polarised): 95 s on 4 vCPUs (Intel Xeon).", "Together these used 5.3 vCPU-hours."]}}